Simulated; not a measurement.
{"material": "amorphous Zr₆₁Sr₃₉ oxynitride with 48% N", "family": "amorphous high-κ oxides", "design": {"base": "Zr", "second": "Sr", "second_percent": 39, "third": null, "third_percent": 0, "fourth": null, "fourth_percent": 0, "nitrogen": 48}, "nominal_atomic_percent": {"N": 27.12, "O": 29.38, "Sr": 16.97, "Zr": 26.54}, "method": "One cell of this glass, which learned potentials quenched from the melt and DFT then relaxed. One cell's values scatter about the glass's. Springs kept the hot anions from pairing. So fast a quench leaves more disorder than a real glass has, and the composition may really crystallise or unmix. VASP then calculated the cells in r²SCAN+rVV10 at one k-point, without spin. A cell counts as relaxed if no force is over 0.15 eV/Å. A learned potential proposes how the ions follow a strain or a field, and directions in which it slides are pinned. That can leave one cell's modulus a fifth too high. The moduli are Voigt's averages, an upper bound. Neighbours are counted within 1.32 times the cation's usual distance to its three nearest anions, and their means are over the cations. The mean bond length averages each kind of bond's median. The formation energy is from the elements' crystals and molecules, whose runs had their own cutoff and k-meshes, with no correction. The electrons' responses are plain r²SCAN's. The spectrum is of independent electrons on a finer mesh, with the empty bands raised by HSE06's shift. Tauc's line is fitted where α is 30,000 to 200,000 per cm, and no gap is given where it ends well below the cells' lowest transitions. The index is at 633 nm, from ε∞ in a finite field, with that spectrum's dispersion.", "check_against_measurements": {"summary": "Against measurements on dense films and bulk glasses of oxides and oxynitrides, this method's mean error, and its root-mean-square error in a change, were: density 1% low and 5% (45 cases); Young's modulus 18% low and 21% (29 cases); index 1% high and 3% (34 cases); dielectric constant κ 3% low and 37% (76 cases); Tauc gap 13% low and 23% (31 cases, and 1 with no value). Over amorphous materials of all sorts, they were 1% high and 2% for 50 bond lengths, and 1% high and 13% for 53 coordination numbers. No formation energy or thermal conductivity was compared.", "properties": {"density": {"bar": "met", "least_change_taken_as_resolved": "12%"}, "Young's modulus": {"bar": "missed, with an error in a change of 21% (23% among films), against a bar of 11% and 64% for predicting no change", "least_change_taken_as_resolved": "26%"}, "refractive index": {"bar": "missed, with an error in a change of 4.1% among films, against a bar of 3.5% and 19% for predicting no change", "least_change_taken_as_resolved": "7%"}, "dielectric constant κ": {"bar": "missed, with an error in a change of 37% (45% among films), against a bar of 15% and 90% for predicting no change", "least_change_taken_as_resolved": "57%"}, "Tauc gap": {"bar": "missed, with an error in a change of 23%, against a bar of 9% and 39% for predicting no change", "least_change_taken_as_resolved": "26%"}, "mean bond length": {"bar": "missed, with an error in a change of 2.7% among films, against a bar of 2% and 22% for predicting no change", "least_change_taken_as_resolved": "4%"}, "mean coordination number": {"bar": "missed, with an error in a change of 13% (15% among films), against a bar of 10% and 69% for predicting no change", "least_change_taken_as_resolved": "17%"}}}, "known_limit": "In the comparison with measurements, five of nine films with much La or Zr had a calculated κ of 1.6 to 1.8 times the measured one, though two of LaLuO₃ had a third too little. So a rise in κ that comes from adding either may not be real.", "atoms_in_the_cell": {"N": 26, "O": 29, "Sr": 16, "Zr": 26}, "density_g_per_cm3": 5.083, "youngs_modulus_gpa": 100.001, "mean_coordination": 5.69, "mean_bond_length_angstrom": 2.347, "formation_energy_ev_per_atom": -2.532, "bulk_modulus_gpa": 90.953, "shear_modulus_gpa": 37.973, "failures": [], "structure_from_the_learned_potential": {"cubic_cell_side_angstrom": 11.485, "positions_angstrom": {"N": [[4.036, 10.265, 9.894], [1.26, 0.518, 5.891], [3.092, 1.415, 8.755], [7.639, 2.835, 0.913], [6.393, 10.304, 8.285], [1.92, 2.439, 3.192], [6.849, 1.39, 9.617], [5.305, 7.705, 9.083], [4.676, 1.618, 0.104], [6.127, 1.781, 6.698], [2.878, 11.344, 1.4], [4.046, 11.027, 6.821], [3.993, 4.877, 5.07], [10.162, 0.757, 4.436], [9.097, 10.737, 10.287], [2.297, 9.062, 7.784], [0.985, 10.165, 3.388], [5.179, 1.006, 3.33], [4.999, 7.753, 0.536], [8.143, 0.096, 1.784], [2.03, 8.536, 1.188], [5.982, 10.488, 0.687], [0.46, 3.553, 8.707], [9.063, 0.997, 7.188], [8.31, 7.448, 8.198], [11.243, 1.005, 1.714]], "O": [[10.092, 3.505, 2.2], [4.14, 3.84, 1.869], [11.394, 7.333, 3.528], [11.043, 6.359, 7.674], [8.966, 4.989, 9.778], [7.442, 10.771, 4.734], [0.27, 6.909, 10.253], [5.123, 7.735, 6.172], [6.967, 5.577, 0.057], [0.037, 11.174, 8.263], [6.002, 6.341, 3.146], [1.232, 10.801, 10.684], [7.711, 8.837, 2.346], [1.183, 4.91, 1.917], [2.973, 6.435, 3.038], [9.153, 4.32, 6.403], [1.655, 2.288, 11.288], [6.262, 4.926, 8.77], [8.009, 2.489, 4.052], [8.848, 6.007, 1.762], [10.475, 9.308, 1.152], [2.815, 8.202, 4.851], [3.307, 4.765, 9.835], [10.31, 9.422, 6.328], [0.761, 4.783, 4.935], [8.925, 7.174, 5.174], [7.652, 8.215, 11.078], [10.89, 4.23, 11.376], [4.927, 9.342, 3.149]], "Sr": [[7.8, 3.273, 8.134], [9.781, 9.223, 3.772], [7.362, 8.847, 6.276], [2.332, 8.336, 10.12], [3.247, 5.874, 0.765], [0.847, 7.772, 6.214], [3.367, 10.547, 4.52], [11.018, 0.997, 10.221], [5.432, 3.853, 10.869], [10.431, 8.841, 8.978], [6.228, 3.856, 3.133], [3.969, 2.149, 5.519], [9.978, 5.302, 3.866], [4.378, 5.692, 7.708], [11.083, 6.869, 1.049], [11.28, 3.149, 6.376]], "Zr": [[10.672, 11.353, 6.4], [2.213, 3.133, 9.542], [6.468, 10.797, 2.868], [0.926, 10.424, 1.217], [8.606, 9.874, 0.625], [9.216, 6.265, 6.864], [0.499, 3.037, 1.414], [3.788, 1.757, 2.01], [8.794, 4.424, 0.48], [6.798, 7.197, 1.443], [5.174, 0.661, 8.173], [6.688, 1.059, 0.195], [5.881, 9.362, 10.248], [2.07, 11.217, 7.693], [8.028, 11.476, 8.758], [4.358, 9.09, 7.602], [2.263, 4.521, 3.711], [3.155, 0.347, 10.827], [10.99, 5.196, 9.488], [1.653, 8.123, 3.18], [0.634, 0.717, 3.756], [7.727, 1.152, 5.512], [9.282, 1.611, 2.588], [4.156, 9.43, 1.306], [7.105, 6.585, 9.572], [4.461, 6.768, 4.427]]}}, "structure_relaxed_by_dft": {"cubic_cell_side_angstrom": 11.456, "positions_angstrom": {"N": [[4.026, 10.228, 9.857], [1.265, 0.515, 5.869], [3.136, 1.437, 8.728], [7.655, 2.801, 0.969], [6.402, 10.277, 8.281], [1.918, 2.432, 3.182], [6.849, 1.413, 9.599], [5.264, 7.657, 9.059], [4.686, 1.616, 0.132], [6.106, 1.796, 6.669], [2.883, 11.309, 1.388], [4.038, 10.991, 6.805], [3.98, 4.862, 5.056], [10.123, 0.774, 4.433], [9.08, 10.727, 10.284], [2.244, 9.032, 7.767], [0.965, 10.127, 3.372], [5.172, 1.001, 3.348], [5.006, 7.738, 0.523], [8.1, 0.086, 1.791], [2.022, 8.524, 1.169], [5.994, 10.443, 0.672], [0.434, 3.504, 8.66], [9.018, 1.008, 7.162], [8.273, 7.435, 8.199], [11.211, 1.002, 1.712]], "O": [[10.093, 3.517, 2.192], [4.106, 3.836, 1.887], [11.352, 7.313, 3.509], [11.017, 6.338, 7.655], [8.943, 4.958, 9.75], [7.438, 10.733, 4.736], [0.284, 6.878, 10.233], [5.098, 7.71, 6.169], [6.94, 5.52, 0.067], [0.027, 11.196, 8.244], [6.014, 6.309, 3.149], [1.225, 10.806, 10.64], [7.706, 8.804, 2.354], [1.199, 4.913, 1.887], [2.992, 6.436, 3.018], [9.118, 4.329, 6.354], [1.663, 2.281, 11.245], [6.24, 4.905, 8.726], [8.01, 2.522, 4.047], [8.827, 5.998, 1.751], [10.457, 9.27, 1.135], [2.808, 8.19, 4.844], [3.284, 4.774, 9.808], [10.268, 9.404, 6.357], [0.759, 4.789, 4.908], [8.905, 7.178, 5.165], [7.645, 8.171, 11.062], [10.87, 4.181, 11.324], [4.9, 9.319, 3.16]], "Sr": [[7.788, 3.275, 8.079], [9.751, 9.191, 3.771], [7.32, 8.821, 6.277], [2.361, 8.251, 10.102], [3.262, 5.855, 0.755], [0.813, 7.731, 6.175], [3.331, 10.536, 4.518], [10.965, 1.068, 10.187], [5.411, 3.821, 10.799], [10.44, 8.836, 8.983], [6.21, 3.847, 3.135], [3.923, 2.162, 5.541], [9.923, 5.287, 3.87], [4.353, 5.661, 7.663], [11.066, 6.833, 1.052], [11.234, 3.137, 6.318]], "Zr": [[10.64, 11.343, 6.383], [2.202, 3.135, 9.498], [6.457, 10.751, 2.901], [0.902, 10.391, 1.185], [8.583, 9.84, 0.622], [9.188, 6.264, 6.856], [0.518, 3.033, 1.41], [3.787, 1.746, 2.024], [8.784, 4.406, 0.48], [6.808, 7.156, 1.454], [5.182, 0.66, 8.135], [6.687, 1.055, 0.205], [5.858, 9.311, 10.216], [2.054, 11.185, 7.681], [8.024, 0.001, 8.75], [4.306, 9.06, 7.596], [2.277, 4.525, 3.683], [3.152, 0.359, 10.794], [10.965, 5.174, 9.459], [1.647, 8.11, 3.171], [0.611, 0.705, 3.73], [7.699, 1.169, 5.486], [9.231, 1.638, 2.559], [4.158, 9.399, 1.298], [7.065, 6.556, 9.558], [4.461, 6.761, 4.415]]}}, "run_times": ["melt and quench on the learned potential PET-MAD-S 1.6 (with VASP's single points, to correct its pressure), 6 runs (97 to 103 atoms): 8,177 to 8,749 s each on 4 vCPUs (AMD EPYC).", "r²SCAN+rVV10 relaxation in VASP, 6 runs (97 to 103 atoms): 322 to 1,553 s each on 16 vCPUs (AMD EPYC, Intel Xeon).", "r²SCAN response to a field in VASP, 4 runs (97 to 103 atoms): 2,065 to 3,685 s each on 16 vCPUs (AMD EPYC, Intel Xeon).", "r²SCAN+rVV10 force constants in VASP, 4 runs (97 to 103 atoms): 1,009 to 1,291 s each on 16 vCPUs (AMD EPYC).", "r²SCAN+rVV10 elastic constants in VASP, 6 runs (97 to 103 atoms): 1,151 to 2,436 s each on 16 vCPUs (AMD EPYC).", "HSE06 levels in VASP, 4 runs (97 to 103 atoms): 272 to 480 s each on 16 vCPUs (AMD EPYC, Intel Xeon).", "r²SCAN optical spectrum in VASP, 4 runs (97 to 103 atoms): 1,164 to 2,558 s each on 16 vCPUs (AMD EPYC)."]}